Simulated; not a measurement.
{"material": "amorphous As₄₃Te₃₂Se₂₅", "family": "infrared chalcogenide glasses", "design": {"base": "As", "second": "Se", "second_percent": 25, "third": "Te", "third_percent": 32, "fourth": null, "fourth_percent": 0}, "nominal_atomic_percent": {"As": 43.0, "Se": 25.0, "Te": 32.0}, "method": "A learned potential (a NEP) cooled 6 melts of about 99 atoms (starting temperature 1200 K) at 0.7 K/ps, under 0.3 GPa, and another, PET-MAD, annealed them. r²SCAN+rVV10 then relaxed each glass's atoms and volume at 0 K. The melts were cooled under a load, which was chosen to bring six trial glasses near their measured densities. So fast a quench leaves more disorder than a real glass has, and the composition may really crystallise or unmix. VASP then calculated the cells in r²SCAN+rVV10 at one k-point, without spin. A cell counts as relaxed if no force is over 0.15 eV/Å. A learned potential proposes how the ions follow a strain or a field, and directions in which it slides are pinned. That can leave one cell's modulus a fifth too high. The moduli are Voigt's averages, an upper bound. Neighbours are counted within 0.4 Å of the sum of their covalent radii but not across four-membered rings, and their means are over the atoms. The mean bond length averages each kind of bond's median. The formation energy is from the elements' crystals and molecules, whose runs had their own cutoff and k-meshes, with no correction. The electrons' responses are plain r²SCAN's. The spectrum is of independent electrons on a finer mesh, with the empty bands raised by HSE06's shift. Tauc's line is fitted where α is 100,000 to 400,000 per cm. The index is at 1550 nm, from that spectrum alone. The index leaves out the defects' absorption, below the Tauc gap or under 0.25 eV in r²SCAN. A nearly gapless cell's index can be a fifth from the others'.", "check_against_measurements": {"summary": "Against measurements on chalcogenide films and glasses, this method's mean error, and its root-mean-square error in a change, were: density 3% low and 4% (32 cases, and 1 with no value); Young's modulus 14% low and 20% (32 cases); index 7% high and 11% (18 cases); dielectric constant κ 4% high and 24% (8 cases, and 2 with no value); Tauc gap 22% low and 29% (27 cases). Over amorphous materials of all sorts, they were 1% high and 2% for 50 bond lengths, and 1% high and 13% for 53 coordination numbers. Between like materials the Tauc gap did no better than predicting no change. There were too few cases to judge dielectric constant κ. No formation energy or thermal conductivity was compared.", "properties": {"density": {"bar": "met", "least_change_taken_as_resolved": "10%"}, "Young's modulus": {"bar": "missed, with an error in a change of 20%, against a bar of 13% and 44% for predicting no change", "least_change_taken_as_resolved": "22%"}, "refractive index": {"bar": "missed, with an error in a change of 11%, against a bar of 3.5% and 22% for predicting no change", "least_change_taken_as_resolved": "13%"}, "mean bond length": {"bar": "missed, with an error in a change of 2.7% among films, against a bar of 2% and 22% for predicting no change", "least_change_taken_as_resolved": "4%"}, "mean coordination number": {"bar": "missed, with an error in a change of 13% (15% among films), against a bar of 10% and 69% for predicting no change", "least_change_taken_as_resolved": "17%"}}, "failed": {"Tauc gap, between like materials": "an error in a change of 29%, against a bar of 9% and 24% for predicting no change"}}, "remarks": ["Tauc's line is fitted to the cells' mean r²SCAN spectrum of independent electrons, raised by that much, where α is 100,000 to 400,000 cm⁻¹."], "density_g_per_cm3": {"mean": 4.995, "standard_error": 0.011, "cells": 6}, "youngs_modulus_gpa": {"mean": 17.532, "standard_error": 0.486, "cells": 6}, "refractive_index": {"mean": 3.811, "standard_error": 0.074, "cells": 4}, "static_dielectric_constant": {"mean": 17.732, "standard_error": 0.646, "cells": 2}, "tauc_gap_ev": {"mean": 0.881, "standard_error": 0.026, "cells": 4}, "mean_coordination": {"mean": 2.466, "standard_error": 0.007, "cells": 6}, "mean_bond_length_angstrom": {"mean": 2.557, "standard_error": 0.002, "cells": 6}, "formation_energy_ev_per_atom": {"mean": 0.06, "standard_error": 0.003, "cells": 6}, "reuss_lower_bound_on_youngs_modulus_gpa": 15.844, "neighbours": {"As": {"As": {"number": 1.016, "median_distance_angstrom": 2.506}, "Se": {"number": 1.074, "median_distance_angstrom": 2.426}, "Te": {"number": 0.93, "median_distance_angstrom": 2.655}}, "Se": {"As": {"number": 1.846, "median_distance_angstrom": 2.426}, "Te": {"number": 0.141, "median_distance_angstrom": 2.582}}, "Te": {"As": {"number": 1.246, "median_distance_angstrom": 2.655}, "Se": {"number": 0.11, "median_distance_angstrom": 2.582}, "Te": {"number": 0.743, "median_distance_angstrom": 2.817}}}, "spectrum": {"note": "Near and below the gap it includes the defect states that so fast a quench leaves.", "photon_energy_ev": [0.4, 0.9, 1.4, 1.9, 2.4, 2.9, 3.4, 3.9], "epsilon_2": [0.0, 2.212, 4.99, 9.645, 12.281, 13.463, 12.967, 12.237]}, "notes_on_the_results": {"remarks": ["Cell 1 gave no response to a field. Its gap in r²SCAN is under 0.25 eV, which is too narrow for a finite field.", "Cell 2 gave no response to a field. Its ε∞ was very uneven or far too large, as a level in the gap can make it, and is left out.", "HSE06's highest filled and lowest empty levels at Γ, which may be a defect's, lie 0.26, 0.50, 1.29, 0.71 eV apart in the cells. It puts the six levels on each side of the gap 0.36 eV further apart, on average, than r²SCAN does.", "The cells' own indices are 3.806, 4.006, 3.658, 3.764, and those cells' mean density is 4.998 g/cm³."]}, "run_times": ["melt and quench on a learned NEP in LAMMPS, and an anneal on PET-MAD-S 1.6, 6 runs (97 to 101 atoms): 673 to 847 s each on 4 vCPUs (Intel Xeon).", "r²SCAN+rVV10 relaxation in VASP, 6 runs (97 to 101 atoms): 513 to 1,456 s each on 16 vCPUs (AMD EPYC, Intel Xeon).", "r²SCAN response to a field in VASP, with no result: 62 s on 16 vCPUs (Intel Xeon).", "r²SCAN+rVV10 elastic constants in VASP, 6 runs (97 to 101 atoms): 599 to 1,337 s each on 16 vCPUs (AMD EPYC, Intel Xeon).", "HSE06 levels in VASP, 4 runs (97 to 101 atoms): 156 to 240 s each on 16 vCPUs (AMD EPYC, Intel Xeon).", "r²SCAN optical spectrum in VASP, 4 runs (97 to 101 atoms): 420 to 562 s each on 16 vCPUs (AMD EPYC, Intel Xeon).", "r²SCAN response to a field in VASP, 3 runs (99 to 101 atoms): 3,053 to 7,037 s each on 16 vCPUs (AMD EPYC, Intel Xeon).", "r²SCAN+rVV10 force constants in VASP, 3 runs (99 to 101 atoms): 534 to 616 s each on 16 vCPUs (AMD EPYC, Intel Xeon)."]}